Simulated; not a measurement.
{"formula": "LuOF", "space_group": "P2_1/c", "property": "orbital make-up of the electronic states", "method": {"name": "r²SCAN, with Löwdin's projections of the states", "program": "our DFT code", "known_error": "In our tests on 61 crystals, our DFT code and VASP agreed within 0.05 eV on a centre and 1 point on a share nine times in ten, but another choice of orbitals often changes a share by 10 to 60% of itself, and typically moves a centre by 0.1 eV, or by 0.3 for an early metal's d and 0.7 for a metal's p."}, "notes": ["Our DFT code projects the states on free atoms' orbitals, made orthogonal by Löwdin's method, and our own script averages over energy, so counts and shares are approximate.", "A shell's centre is the mean energy of the middle 80% of its filled states, over all its element's atoms, and its marks are the means around their 10% and 90% points. Its count includes its share of the bonds, so a formally empty shell has one too.", "What a shell has below the lowest energy that is counted, as in the 2s bands of N, O and F, is left out, so its count can be short.", "Energies are from the valence-band top, and states are counted down to −12 eV. A shell may have gaps between its marks, so its centre is a mean and needn't be a level. Weight in a distant band can pull a mark far out, and the centre too.", "The shares of the highest filled and the lowest empty state are means over any states that are degenerate with them. Those within 0.3 eV can differ, since a flatter band nearby can outweigh that state.", "The d shell of Lu is wide enough to take in part of the neighbours' states, so its weight in the filled states can be too high.", "r²SCAN puts Lu's filled 4f levels too high, so their centre is too shallow, and their share of the highest filled states can be too high.", "These states are calculated without spin–orbit coupling, which would split Lu 4f.", "The remaining notes are on the crystal's structure and ground state.", "The gap in r²SCAN is typically 20 to 30% too narrow, by our tests."], "caution": "Some of these results are doubtful; see the notes after them.", "structure": {"cell": {"a": 5.471, "b": 5.394, "c": 5.489, "beta": 99.86}, "sites": [["Lu", "4e", 0.1935, 0.0261, 0.2867], ["O", "4e", 0.0395, 0.7471, 0.5105], ["F", "4e", 0.4444, 0.1786, 0.6513]], "relaxed_in": "r²SCAN", "starting_structure": "a calculated one from the Materials Project"}, "values": {"filled_shells": {"Lu 5d": {"electrons_per_atom": 1.1, "centre_eV": -3.0, "lower_mark_eV": -4.9, "upper_mark_eV": -0.9}, "Lu 4f": {"electrons_per_atom": 14.0, "centre_eV": -1.59, "lower_mark_eV": -2.1, "upper_mark_eV": -1.1}, "O 2p": {"electrons_per_atom": 4.9, "centre_eV": -1.79, "lower_mark_eV": -3.2, "upper_mark_eV": -0.3}, "F 2p": {"electrons_per_atom": 5.6, "centre_eV": -4.21, "lower_mark_eV": -5.1, "upper_mark_eV": -2.8}}, "shares_within_0.3_eV_of_the_valence_band_top_percent": {"O 2p": 73, "Lu 4f": 20, "Lu 5d": 4, "F 2p": 1, "the rest": 2}, "shares_within_0.3_eV_of_the_conduction_band_bottom_percent": {"Lu 5d": 5, "O 2p": 1, "F 2p": 1, "the rest": 93}, "shares_of_the_highest_filled_state_percent": {"O 2p": 77, "Lu 4f": 17, "Lu 5d": 3, "F 2p": 1, "the rest": 2}, "shares_of_the_lowest_empty_state_percent": {"Lu 5d": 4, "the rest": 96}}, "ground_state": {"method": "r²SCAN", "program": "our DFT code", "energy_above_hull_meV_per_atom": 0, "magnetic_order": "none"}, "notes_on_the_results": {"notes": ["The rest of the states lies in shells that aren't named, such as most elements' outer s, or in no orbital, as between the atoms. At the conduction-band bottom it is so large that the named shells are a poor description. Most metals' empty p shells aren't projected on, so their neighbours' counts and shares take in part of that weight."]}, "run_times": {"this_property": ["Our DFT code, r²SCAN single point with density of states (12 atoms, 5×5×5 k-mesh, 1,210-point k-mesh for the density of states): 26 s on 16 vCPUs (AMD EPYC)."]}}